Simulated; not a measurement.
{"formula": "MgPd2PtO6", "space_group": "Cmmm", "property": "point defect", "of": {"defect": "Pd vacancy"}, "method": {"name": "r²SCAN supercell at one k-point, searched from several starting structures in PBEsol, corrected for its size, and set against HSE06's band edges", "program": "VASP 6.6.1, with our DFT code for the band edges and the permittivity, and pydefect 0.10.1 for the correction", "known_error": "This sort of defect wasn't checked systematically, but donors' levels deeper than 0.1 eV were 0.4 eV from measured ones on average, and anion vacancies' 0.6 eV; formation energies were 0.5 eV off for Schottky and Frenkel pairs, nearly all in halides, and a like calculation of neutral oxygen vacancies was 0.8 eV off; those tests had no host whose gap r²SCAN closes."}, "notes": ["Charges from +2 to −4 were calculated, in a supercell of 80 atoms whose images lie 9.5 Å apart. There, at one mean-value k-point, away from Γ, VASP relaxed 46 defect structures with PBEsol, and then, with r²SCAN, the best at each charge that the defect held. A relaxation stops, often at its first step in the second functional, once it is predicted to gain under 4 meV more in the first or 8 meV in the second, and that gain is counted. One that runs out of steps may have up to 50 meV left. The size correction (after Kumagai and Oba) uses a static permittivity of 18 to 28 by axis, from our DFT code's perturbation theory with r²SCAN. That functional gives this crystal a direct gap of only 0.07 eV, so the permittivity is a rough one, from a coarse k-mesh that avoids the points of high symmetry."], "caution": "Some of these results are doubtful; see the notes after them.", "values": {"host_band_gap_eV": 0.49, "stable_charges": [0, -1, -2, -3, -4], "further_charges_may_be_stable": true, "transition_levels": [{"charges": "0/-1", "above_valence_band_eV": null, "below_conduction_band_eV": null}, {"charges": "-1/-2", "above_valence_band_eV": 0.06, "below_conduction_band_eV": 0.43}, {"charges": "-2/-3", "above_valence_band_eV": 0.32, "below_conduction_band_eV": 0.17}, {"charges": "-3/-4", "above_valence_band_eV": 0.45, "below_conduction_band_eV": 0.04}], "formation_energy_with_fermi_level_at_valence_band_top_eV": {"0": null, "-1": 4.6, "-2": 4.67, "-3": 4.98, "-4": 5.43}, "formation_energy_with_fermi_level_in_mid_gap_eV": 4.18, "growth_for_these_energies": {"chemical_potentials_from_elements_at_0_K_eV": {"Pd": -0.66}, "in_equilibrium_with": ["the phases into which the crystal would decompose, in its place", "solid MgPd₃O₆ (structure by analogy)", "solid PdO from the Materials Project", "solid Mg₆PdO₈ (structure by analogy)"]}, "unpaired_electrons": {"-1": 3, "-2": 2, "-3": 1, "-4": 0}, "capture_of_a_carrier": {"charge_before": -3, "captures": "hole", "zero_phonon_line_eV": 0.31, "relaxation_energy_eV": 0.06, "mean_phonon_energy_meV": null, "huang_rhys_factor": null, "classical_barrier_to_nonradiative_capture_eV": null, "emission_peak_if_radiative_eV": 0.25, "emission_width_at_300_K_eV": 0.13}}, "structure": {"cell": {"a": 7.094, "b": 9.887, "c": 3.153}, "sites": [["Mg", "2a", 0, 0, 0], ["Pd", "4f", 0.25, 0.25, 0.5], ["Pt", "2b", 0.5, 0, 0], ["O", "4j", 0, 0.149, 0.5], ["O", "8p", 0.2101, 0.3737, 0]], "relaxed_in": "r²SCAN", "starting_structure": "a calculated one from the Open Quantum Materials Database"}, "ground_state": {"method": "r²SCAN", "program": "our DFT code", "energy_above_hull_meV_per_atom": 39, "magnetic_order": "none"}, "notes_on_the_results": {"notes": ["Aligned by the mean electrostatic potential, HSE06's valence-band top lies 0.32 eV below r²SCAN's, and its conduction-band bottom 0.16 eV above r²SCAN's, whose gap is 0.01 eV with the supercell's settings. Since its bands meet or nearly do, r²SCAN's edges needn't be the same states as HSE06's, so whatever rests on them is rough. Spin–orbit coupling is left out, and may narrow that gap by up to a few tenths of an eV. Unless it is said below, a deep level stays put while those edges move, so its depth changes by that edge's shift.", "The level (0/−1) isn't given: a further hole may well be held like the one before it, but this method can't show how deeply. It isn't known whether the defect can turn positive. It isn't clear whether one of its orbitals shifts with a band edge from r²SCAN to HSE06, which leaves its deepest level unsettled.", "At a charge of −4, its 6 nearest O (at first 2.02 Å away) move about 0.15 Å outwards. At a charge of −3, with one unpaired electron and 49% of the atoms' spin on two O and two Pt, its 6 nearest O (at first 2.02 Å away) move about 0.15 Å outwards. At a charge of −2, with two unpaired electrons and 69% of the atoms' spin on four O and four Pt, its 6 nearest O (at first 2.02 Å away) move about 0.15 Å outwards. At a charge of −1, with three unpaired electrons, its 6 nearest O (at first 2.02 Å away) move about 0.15 Å outwards.", "By these energies the crystal can't form from O₂ at 1000 K and 1 bar (−1.10 eV for O), so, of the growths that its competing phases allow, the one that needs the least of that gas is taken, whether or not it is the best. These energies put the crystal 39 meV per atom above its competing phases of other formulas, so it is taken as level with them, which narrows the chemical potentials' range or fixes them.", "At a charge of −3 the defect can capture a hole from the valence-band top, which frees 0.31 eV. The atoms then move, by 0.7 amu^½ Å in mass-weighted distance, and give 0.06 eV to phonons, so the emission peaks at 0.25 eV. Of that relaxation, 0.02 eV is the correction for the cell's size, mostly for the ions' polarisation beyond it. The motion and its forces are only those within the cell. They relax too little within the cell for the phonons' energy to be told from noise, but by a classical estimate the band is 0.13 eV wide at half its height at 300 K. As it came, that energy is 53 meV, for a Huang–Rhys factor of 1.2, which is only for information. The two states' parabolas cross 0.25 eV up, which is the classical barrier to capture without light. Any error in HSE06's gap passes into these energies. With so little relaxation the barrier can't be told from noise either. In our tests in GaN, this method's emission peaks were 0.15 to 0.9 eV too low.", "At a charge of −2 or above, the vacancy's holes can bond the anions around it in many ways. So further starting structures brought those anions together, or moved one towards the empty site. The most promising new structures, if any, were also relaxed in r²SCAN, and count where it finds them clearly lower. A still lower one isn't ruled out. This method has missed carriers that trap themselves on low-spin Co in its oxides, so it may miss one on Pd and Pt here, and a level near a band edge may in truth be deeper. That near the conduction-band bottom, and at so high a charge, (−2/−3) and (−3/−4) may not lie in the gap at all, given the error of the correction for the cell's size.", "These further numbers aren't settled. By r²SCAN's own states, at +1, 0, −1, −2, −3 and −4, (0/−1) lies 0.75 eV inside the valence band. A carrier in a wide orbital is counted from its band edge there, and moves with it from r²SCAN to HSE06. The energy of so spread a hole depends on the cell. At its one k-point, the perfect crystal's highest filled level lies 0.66 eV below the valence-band top.", "With the Fermi level at the valence-band top, Pt on Pd's site and a distant vacancy of Pt together cost 2.2 eV less, so there this vacancy may turn into such a pair.", "These numbers aren't settled, and are only for information. With the Fermi level at the valence-band top, the formation energy came out at 4.59 eV or less at a charge of 0. A bound isn't a run's energy, but that of the next charge with a weakly bound carrier added.", "With the Fermi level at the valence-band top, the formation energy is 6.24 eV at a charge of +1. By these runs that charge is never stable, and in a larger cell the defect may not keep it.", "The size correction reaches 2.4 eV, so the energy at a charge of −3 and −4 is less sure. The level (−1/−2) lies inside r²SCAN's own valence band, and would leave the gap if it moved with that edge to HSE06's. The level (−3/−4) lies inside r²SCAN's own conduction band, and would leave the gap if it moved with that edge to HSE06's. The depth of the level (−3/−4) is nearly all the valence-band top's move to HSE06's and the size correction, so it may in truth be shallow. The charge −3 is stable by only 0.07 eV, which is within this method's error, so it may not be stable at all. Each charge's spin was chosen at a k-point that splits degenerate levels, and in PBEsol unless another came close there, so a higher one may be the true one.", "The remaining notes are on the crystal's structure and ground state.", "In r²SCAN, a gap as narrow as this crystal's is often half the real one, or less.", "Spin–orbit coupling takes the ground state's density of states at the Fermi level from 0.00 to 0.06 per eV per atom."]}, "run_times": {"this_property": ["Our DFT code, r²SCAN single point, 2 runs (10 atoms): 8 s (105 k-points) and 12 s (360 k-points) on 4 vCPUs (AMD EPYC).", "Our DFT code, HSE06 single point with band energies, 2 runs (10 atoms, 150 k-points, bands at 4 k-points): 76 to 77 s each on 16 vCPUs (AMD EPYC).", "Our DFT code, HSE06 single point (10 atoms, 150 k-points): 38 s on 16 vCPUs (AMD EPYC).", "Our DFT code, r²SCAN single point with band energies (10 atoms, 189 k-points, bands at 4 k-points): 9 s on 4 vCPUs (AMD EPYC).", "Our DFT code, r²SCAN DFPT permittivity and Born charges with their ground state (10 atoms, 105 k-points): 1.7 min on 16 vCPUs (AMD EPYC).", "Our DFT code, r²SCAN DFPT Γ-point phonons with their ground state (10 atoms, 105 k-points): 9.4 min on 16 vCPUs (AMD EPYC).", "pydefect, finite-size charge corrections, 42 runs: 2 to 3 s each on 4 vCPUs, summing to 91 s.", "Its runs, timed or not, include those on the perfect crystal, and any on an element, but not those behind its hull of competing phases."]}}